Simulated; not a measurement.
{"formula": "IrSbP", "space_group": "P2_1/c", "property": "point defect", "of": {"defect": "N on P's site"}, "method": {"name": "HSE06 supercell at one k-point, with the atoms held where r²SCAN left them after a search in PBEsol, and corrected for its size", "program": "VASP 6.6.1, with our DFT code for the band gap and the permittivities, and pydefect 0.10.1 for the correction"}, "notes": ["Charges from +2 to −2 were calculated, in a supercell of 72 atoms whose images lie 11.7 Å apart. There, at one mean-value k-point, away from Γ, VASP relaxed 15 defect structures with PBEsol, and then, with r²SCAN, the best at each charge that the defect held. A relaxation stops, often at its first step in the second functional, once it is predicted to gain under 4 meV more in the first or 8 meV in the second, and that gain is counted. One that runs out of steps may have up to 50 meV left. The size correction (after Kumagai and Oba) uses a static permittivity of 24 to 25 by axis.", "An electron that might trap itself beside it wasn't sought. Only the nearest neighbours are listed, so longer bonds may be left out."], "caution": "Some of these results are doubtful; see the notes after them.", "values": {"host_band_gap_eV": 1.46, "stable_charges": null, "transition_levels": null}, "structure": {"cell": {"a": 6.246, "b": 6.19, "c": 6.265, "beta": 112.44}, "sites": [["Ir", "4e", 0.2058, 0.0168, 0.2018], ["Sb", "4e", 0.3434, 0.623, 0.1372], ["P", "4e", 0.1487, 0.136, 0.8254]], "relaxed_in": "r²SCAN", "starting_structure": "a calculated one from the Alexandria database"}, "ground_state": {"method": "r²SCAN", "program": "our DFT code", "energy_above_hull_meV_per_atom": 0, "magnetic_order": "none"}, "notes_on_the_results": {"notes": ["VASP then ran HSE06 on two of the defect's structures and on the perfect cell, with the atoms held. Those are the states that were stable in r²SCAN or might become so, and the hybrid hasn't tested any other charge. The valence-band top is the perfect cell's highest level, moved by r²SCAN's step from its k-point to the true top, and the gap of 1.5 eV is HSE06's by our DFT code. These values leave out spin–orbit coupling, which narrows the ground state's gap by 0.05 eV.", "A carrier is widely spread in the hybrid. In so small a cell its exchange with itself and the size correction then make its level too deep, so that isn't settled.", "A charge of −2 isn't counted, since its last carriers are probably the band's own, which only so small a cell holds near the defect.", "As the Fermi level rises through the gap, the defect's charge seems to go from 0 to −2. (0/−2) isn't settled, and came out 1.42 eV above the valence-band top and 0.04 eV below the conduction-band bottom. It takes more than one electron at once, and there the charge −1 lies at most 0.04 eV higher (which is what a free electron adds to the charge of 0), so the size of any negative U isn't known. No positive state was found to be stable in the gap.", "Counting from the valence-band top, the study from r²SCAN's energies, in the same gap, has no level in the gap.", "At a charge of 0, it has 3 Ir at 2.16 to 2.45 Å and 1 Sb at 2.24 Å, where P had 3 Ir at 2.36 Å and 1 Sb at 2.56 Å. At a charge of −2, it has 3 Ir at 2.16 to 2.56 Å and 1 Sb at 2.26 Å, where P had 3 Ir at 2.36 Å and 1 Sb at 2.56 Å.", "At a charge of −2 a carrier has a wide orbital, which in so small a cell gains up to 0.10 eV too much by exchange with itself, so it may be bound that much less.", "That near the conduction-band bottom, and at so high a charge, (0/−2) may not lie in the gap at all, given the error of the correction for the cell's size.", "The remaining notes are on the crystal's structure and ground state.", "Without spin–orbit coupling, a narrow gap in r²SCAN of a compound of Sb, Te, Hg or Tl can be too wide as well as too narrow."], "on_the_method": {"known_error": "This sort of defect wasn't checked systematically, but donors' levels deeper than 0.1 eV were 0.3 eV from measured ones on average, and anion vacancies' 0.5 eV."}}, "run_times": {"this_property": ["Our DFT code, r²SCAN single point (12 atoms, 48 k-points): 11 s on 4 vCPUs (Intel Xeon).", "Our DFT code, HSE06 single point with band energies (12 atoms, 72 k-points, bands at 7 k-points): 3.3 min on 16 vCPUs (AMD EPYC).", "Our DFT code, r²SCAN single point with band energies (12 atoms, 96 k-points, bands at 4 k-points): 18 s on 4 vCPUs (AMD EPYC).", "Our DFT code, r²SCAN DFPT Γ-point phonons, permittivity and Born charges with their ground state (12 atoms, 5×5×5 k-mesh, further k-points of its own for the field's response): 1.9 min on 16 vCPUs (AMD EPYC).", "pydefect, finite-size charge corrections, 15 runs: 2 to 3 s each on 4 vCPUs (AMD EPYC), summing to 37 s.", "Its runs, timed or not, include those on the perfect crystal, and the semilocal search for the defect's structures."]}}